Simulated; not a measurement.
{"material": "amorphous Zr₅₇Y₄₃ oxynitride with 16% N", "family": "amorphous high-κ oxides", "design": {"base": "Y", "second": "Zr", "second_percent": 57, "third": null, "third_percent": 0, "fourth": null, "fourth_percent": 0, "nitrogen": 16}, "nominal_atomic_percent": {"N": 9.97, "O": 52.34, "Y": 16.21, "Zr": 21.49}, "method": "The learned potential PET-MAD-S 1.6 cooled 6 melts of about 100 atoms (starting temperature 3900 to 4200 K) at 86 to 790 K/ps, with its pressure corrected to DFT's, to 45% of their starting temperature, and then to 300 K in a few ps. r²SCAN+rVV10 then relaxed each glass's atoms and volume at 0 K. Springs kept the hot anions from pairing. So fast a quench leaves more disorder than a real glass has, and the composition may really crystallise or unmix. VASP then calculated the cells in r²SCAN+rVV10 at one k-point, without spin. A cell counts as relaxed if no force is over 0.15 eV/Å. A learned potential proposes how the ions follow a strain or a field, and directions in which it slides are pinned. That can leave one cell's modulus a fifth too high. The moduli are Voigt's averages, an upper bound. Neighbours are counted within 1.32 times the cation's usual distance to its three nearest anions, and their means are over the cations. The mean bond length averages each kind of bond's median. The formation energy is from the elements' crystals and molecules, whose runs had their own cutoff and k-meshes, with no correction. The electrons' responses are plain r²SCAN's. The spectrum is of independent electrons on a finer mesh, with the empty bands raised by HSE06's shift. Tauc's line is fitted where α is 30,000 to 200,000 per cm, and no gap is given where it ends well below the cells' lowest transitions. The index is at 633 nm, from ε∞ in a finite field, with that spectrum's dispersion.", "check_against_measurements": {"summary": "Against measurements on dense films and bulk glasses of oxides and oxynitrides, this method's mean error, and its root-mean-square error in a change, were: density 1% low and 5% (45 cases); Young's modulus 18% low and 21% (29 cases); index 1% high and 3% (34 cases); dielectric constant κ 3% low and 37% (76 cases); Tauc gap 13% low and 23% (31 cases, and 1 with no value). Over amorphous materials of all sorts, they were 1% high and 2% for 50 bond lengths, and 1% high and 13% for 53 coordination numbers. No formation energy or thermal conductivity was compared.", "properties": {"density": {"bar": "met", "least_change_taken_as_resolved": "12%"}, "Young's modulus": {"bar": "missed, with an error in a change of 21% (23% among films), against a bar of 11% and 64% for predicting no change", "least_change_taken_as_resolved": "26%"}, "refractive index": {"bar": "missed, with an error in a change of 4.1% among films, against a bar of 3.5% and 19% for predicting no change", "least_change_taken_as_resolved": "7%"}, "dielectric constant κ": {"bar": "missed, with an error in a change of 37% (45% among films), against a bar of 15% and 90% for predicting no change", "least_change_taken_as_resolved": "57%"}, "Tauc gap": {"bar": "missed, with an error in a change of 23%, against a bar of 9% and 39% for predicting no change", "least_change_taken_as_resolved": "26%"}, "mean bond length": {"bar": "missed, with an error in a change of 2.7% among films, against a bar of 2% and 22% for predicting no change", "least_change_taken_as_resolved": "4%"}, "mean coordination number": {"bar": "missed, with an error in a change of 13% (15% among films), against a bar of 10% and 69% for predicting no change", "least_change_taken_as_resolved": "17%"}}}, "known_limit": "In the comparison with measurements, five of nine films with much La or Zr had a calculated κ of 1.6 to 1.8 times the measured one, though two of LaLuO₃ had a third too little. So a rise in κ that comes from adding either may not be real.", "density_g_per_cm3": {"mean": 5.377, "standard_error": 0.052, "cells": 6}, "youngs_modulus_gpa": {"mean": 129.307, "standard_error": 5.042, "cells": 6}, "refractive_index": {"mean": 2.239, "standard_error": 0.013, "cells": 4}, "static_dielectric_constant": {"mean": 24.045, "standard_error": 0.807, "cells": 4}, "tauc_gap_ev": {"mean": 3.725, "standard_error": 0.06, "cells": 4}, "mean_coordination": {"mean": 6.227, "standard_error": 0.057, "cells": 6}, "mean_bond_length_angstrom": {"mean": 2.216, "standard_error": 0.007, "cells": 6}, "formation_energy_ev_per_atom": {"mean": -3.387, "standard_error": 0.007, "cells": 6}, "reuss_lower_bound_on_youngs_modulus_gpa": 116.474, "neighbours": {"N": {"Y": {"number": 1.317, "median_distance_angstrom": 2.362}, "Zr": {"number": 2.783, "median_distance_angstrom": 2.134}}, "O": {"Y": {"number": 1.737, "median_distance_angstrom": 2.312}, "Zr": {"number": 1.965, "median_distance_angstrom": 2.134}}, "Y": {"N": {"number": 0.823, "median_distance_angstrom": 2.362}, "O": {"number": 5.646, "median_distance_angstrom": 2.312}}, "Zr": {"N": {"number": 1.295, "median_distance_angstrom": 2.134}, "O": {"number": 4.752, "median_distance_angstrom": 2.134}}}, "spectrum": {"note": "Near and below the gap it includes the defect states that so fast a quench leaves.", "photon_energy_ev": [2.7, 3.2, 3.7, 4.2, 4.7, 5.2, 5.7, 6.2, 6.7], "epsilon_2": [0.0, 0.0, 0.025, 0.351, 1.347, 2.198, 2.99, 3.783, 4.566]}, "notes_on_the_results": {"remarks": ["2 of the 6 melts showed Bragg peaks at first, and ended amorphous only when cooled again, faster.", "HSE06's highest filled and lowest empty levels at Γ, which may be a defect's, lie 3.90, 3.79, 3.77, 3.62 eV apart in the cells. It puts the six levels on each side of the gap 0.89 eV further apart, on average, than r²SCAN does.", "Tauc's line is fitted to the cells' mean r²SCAN spectrum of independent electrons, raised by that much, where α is 30,000 to 200,000 cm⁻¹. α first reaches 10,000 cm⁻¹ at 4.00 eV and 100,000 cm⁻¹ at 4.60 eV.", "The cells' own indices are 2.232, 2.204, 2.257, 2.261, and those cells' mean density is 5.414 g/cm³."]}, "run_times": ["melt and quench on the learned potential PET-MAD-S 1.6 (with VASP's single points, to correct its pressure), 6 runs (98 to 101 atoms): 4,679 to 12,428 s each on 4 vCPUs (AMD EPYC, Intel Xeon).", "r²SCAN+rVV10 relaxation in VASP, 6 runs (98 to 101 atoms): 347 to 766 s each on 16 vCPUs (AMD EPYC, Intel Xeon).", "r²SCAN response to a field in VASP, 4 runs (98 to 101 atoms): 1,832 to 5,606 s each on 16 vCPUs (AMD EPYC).", "r²SCAN+rVV10 force constants in VASP, 4 runs (98 to 101 atoms): 519 to 761 s each on 16 vCPUs (AMD EPYC).", "r²SCAN+rVV10 elastic constants in VASP, 6 runs (98 to 101 atoms): 1,021 to 10,115 s each on 16 vCPUs (AMD EPYC, Intel Xeon).", "HSE06 levels in VASP, 4 runs (98 to 101 atoms): 352 to 600 s each on 16 vCPUs (AMD EPYC).", "r²SCAN optical spectrum in VASP, 4 runs (98 to 101 atoms): 903 to 2,769 s each on 16 vCPUs (AMD EPYC, Intel Xeon)."]}